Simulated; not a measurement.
{"material": "amorphous AlTaO₄ on InP", "family": "amorphous insulators on silicon, germanium and other cubic channels", "design": {"channel": "InP", "host": "Ta", "guest": "Al", "share": 0.5, "nitrogen": 0}, "what": "one periodic stack of amorphous AlTaO₄ and InP(001), with two interfaces", "formula": "Al25In48Ta25O112P40", "method": "A stack is periodic, with two abrupt interfaces on InP(001), and has no native oxide, interlayer, hydrogen or fixed charge. Both of the channel's faces end in In. The insulator has just enough extra anions to take the electrons of the faces' cut bonds. The insulator was melted and quenched between the faces by the learned potential PET-MAD, with every mass set to 25 u, under restraints that keep the channel whole, its back bonds free of anions, the anions apart and the film unpolarised. Then r²SCAN relaxed it for up to about eight steps at one k-point, with the channel's inner planes held, and lined up the two sides by the potentials at their atoms. The insulator's edges are medians over 6 cells of the glass alone, which PET-MAD quenched and r²SCAN relaxed. They are from PBE0 with 1/ε∞ of exact exchange, in one snapshot of PET-MAD's zero-point and 300 K vibrations. The channel's edges are HSE06's at r²SCAN's lattice, with the valence edge raised as spin–orbit coupling raises r²SCAN's. The code is our DFT code, but for the channel's lattice and spin–orbit shift and the glass's ε∞, which are VASP's.", "check_against_measurements": {"summary": "This method failed its check, against internal photoemission from one group on 12 channels and photoemission from seven groups on silicon. Between channels, a change in the insulator's conduction edge over the channel's valence edge was 0.68 eV off (root mean square), where 0.5 was allowed and predicting no change gives 0.70. A change of insulator was 0.69 eV off for electrons, against 0.64, and 0.87 for holes, against 0.92. Without silica, both were about twice as far off as predicting no change. Against internal photoemission, the conduction edges of insulators other than silica lay 0.5 eV too low on silicon, on average, and 0.5 eV too high on germanium. Barriers for holes were 0.7 eV too high on average, and Al₂O₃'s and HfO₂'s on silicon 0.9 to 2.3 eV too high. Nine of the alloy channels weren't compared, SiGe among them. The channel's gap, which the barrier for electrons subtracts, is unchecked, as are the density, the permittivity and the bonds.", "properties": {}}, "caveats": ["The potential feels no long-range field, and it sets where the ions near the interface end up, and so the interface's dipole. Melting eight pairs again in r²SCAN moved their mean barriers by up to 0.7 eV, and the standard errors leave that out.", "A stack has a gap if r²SCAN gives it over 0.3 eV at its one k-point. The others are averaged in, and the mean is unsound if they are the majority.", "By our own rule, a cell is partly crystallised if its cations' strongest Bragg peak is over half a perfect crystal's. Glassy ones have 0.15 to 0.4 of it, and some lie between.", "The hybrid's gaps of these glasses can miss those of real films by about 2 eV either way. Silica's is 9.9 eV against a measured 8.9 (Afanas'ev and Stesmans, 2000)."], "against_photoemission": "This very pair wasn't compared. In the check's Al₂O₃ on InP, the insulator's conduction edge over the channel's valence edge is within 0.1 eV of one group's measured value, and the barrier for holes is 1.08 eV above what follows from that group's gap of the insulator. This design may miss by another amount.", "this_stack": {"electron_barrier_ev": 2.375, "hole_barrier_ev": 2.657, "r2scan_gap_at_one_k_point_ev": 1.557}, "mean_of_all_stacks": {"electron_barrier_ev": 2.459, "hole_barrier_ev": 2.573, "percent_with_a_gap": 100.0}, "partly_crystallised": false, "strongest_bragg_peak_of_the_cations": 0.168, "mean_atom_of_the_channel_faces": {"bonds_to_insulator_anions": 2.562, "bonds_to_insulator_cations": 0.25, "bonds_along_the_face": 0.0, "share_with_under_four_bonds": 0.0}, "largest_force_left_ev_angstrom": 0.094, "quench_ps": 13.8, "structure_from_learned_potential": {"lattice_angstrom": [[11.81, 0.0, 0.0], [0.0, 11.81, 0.0], [0.0, 0.0, 32.544]], "sites_fractional": [["In", 0.982, 0.9822, 0.4444], ["In", 0.2787, 0.2733, 0.4584], ["In", 0.0053, 0.5163, 0.4543], ["In", 0.2651, 0.7511, 0.4522], ["In", 0.4828, 0.9862, 0.4467], ["In", 0.7287, 0.1829, 0.4563], ["In", 0.5301, 0.4944, 0.452], ["In", 0.7474, 0.7403, 0.4506], ["P", 0.1272, 0.3751, 0.4136], ["P", 0.3669, 0.1293, 0.4085], ["P", 0.1312, 0.8683, 0.4076], ["P", 0.384, 0.6141, 0.4104], ["P", 0.6425, 0.3526, 0.4108], ["P", 0.8681, 0.1159, 0.4022], ["P", 0.6218, 0.868, 0.4068], ["P", 0.8809, 0.6295, 0.4049], ["In", 0.0026, 0.2528, 0.3642], ["In", 0.2468, 0.0011, 0.3627], ["In", 0.0033, 0.7514, 0.3611], ["In", 0.2485, 0.4983, 0.3645], ["In", 0.5015, 0.2499, 0.3638], ["In", 0.7415, 0.9914, 0.3599], ["In", 0.4959, 0.7434, 0.3623], ["In", 0.7522, 0.496, 0.3643], ["P", 0.125, 0.125, 0.3175], ["P", 0.375, 0.375, 0.3175], ["P", 0.125, 0.625, 0.3175], ["P", 0.375, 0.875, 0.3175], ["P", 0.625, 0.125, 0.3175], ["P", 0.875, 0.375, 0.3175], ["P", 0.625, 0.625, 0.3175], ["P", 0.875, 0.875, 0.3175], ["In", 0.0, 0.0, 0.2722], ["In", 0.25, 0.25, 0.2722], ["In", 0.0, 0.5, 0.2722], ["In", 0.25, 0.75, 0.2722], ["In", 0.5, 0.0, 0.2722], ["In", 0.75, 0.25, 0.2722], ["In", 0.5, 0.5, 0.2722], ["In", 0.75, 0.75, 0.2722], ["P", 0.125, 0.375, 0.2268], ["P", 0.375, 0.125, 0.2268], ["P", 0.125, 0.875, 0.2268], ["P", 0.375, 0.625, 0.2268], ["P", 0.625, 0.375, 0.2268], ["P", 0.875, 0.125, 0.2268], ["P", 0.625, 0.875, 0.2268], ["P", 0.875, 0.625, 0.2268], ["In", 0.0, 0.25, 0.1814], ["In", 0.25, 0.0, 0.1814], ["In", 0.0, 0.75, 0.1814], ["In", 0.25, 0.5, 0.1814], ["In", 0.5, 0.25, 0.1814], ["In", 0.75, 0.0, 0.1814], ["In", 0.5, 0.75, 0.1814], ["In", 0.75, 0.5, 0.1814], ["P", 0.125, 0.125, 0.1361], ["P", 0.375, 0.375, 0.1361], ["P", 0.125, 0.625, 0.1361], ["P", 0.375, 0.875, 0.1361], ["P", 0.625, 0.125, 0.1361], ["P", 0.875, 0.375, 0.1361], ["P", 0.625, 0.625, 0.1361], ["P", 0.875, 0.875, 0.1361], ["In", 0.0042, 0.9983, 0.0887], ["In", 0.2506, 0.2476, 0.089], ["In", 0.9986, 0.5014, 0.0911], ["In", 0.2489, 0.7589, 0.0886], ["In", 0.4892, 0.0077, 0.0876], ["In", 0.7487, 0.2538, 0.0899], ["In", 0.5067, 0.494, 0.0926], ["In", 0.7562, 0.7486, 0.0906], ["P", 0.1272, 0.3812, 0.0472], ["P", 0.362, 0.1267, 0.0372], ["P", 0.1363, 0.8916, 0.0392], ["P", 0.3862, 0.6255, 0.0513], ["P", 0.6321, 0.3854, 0.0428], ["P", 0.883, 0.1345, 0.0469], ["P", 0.633, 0.8834, 0.0479], ["P", 0.8876, 0.6337, 0.0434], ["In", 0.0091, 0.2575, 0.9994], ["In", 0.2224, 0.0254, 0.978], ["In", 0.0183, 0.7547, 0.9957], ["In", 0.2502, 0.5206, 0.0056], ["In", 0.4889, 0.2732, 0.0001], ["In", 0.7432, 0.0224, 0.0046], ["In", 0.5349, 0.7272, 0.011], ["In", 0.7743, 0.501, 0.9983], ["O", 0.592, 0.0892, 0.4809], ["O", 0.9236, 0.4866, 0.7958], ["O", 0.1081, 0.3719, 0.5854], ["O", 0.9692, 0.4319, 0.6665], ["O", 0.8714, 0.831, 0.5655], ["O", 0.8208, 0.1012, 0.5023], ["O", 0.8551, 0.8619, 0.6973], ["Ta", 0.254, 0.4114, 0.5976], ["O", 0.1082, 0.8452, 0.7005], ["O", 0.7629, 0.486, 0.9314], ["O", 0.0417, 0.0541, 0.7118], ["Al", 0.3829, 0.7386, 0.7128], ["O", 0.6626, 0.6519, 0.9745], ["O", 0.4462, 0.4352, 0.6443], ["O", 0.2901, 0.8646, 0.5878], ["O", 0.1643, 0.2205, 0.9542], ["O", 0.0865, 0.1004, 0.4732], ["O", 0.6038, 0.5078, 0.7759], ["Al", 0.7305, 0.9587, 0.6063], ["O", 0.8493, 0.4473, 0.5615], ["O", 0.9183, 0.8637, 0.9006], ["Ta", 0.6969, 0.1845, 0.6579], ["O", 0.6644, 0.2091, 0.715], ["O", 0.371, 0.439, 0.7898], ["O", 0.376, 0.6411, 0.8091], ["O", 0.2869, 0.2081, 0.7354], ["O", 0.8579, 0.4137, 0.8661], ["Al", 0.3804, 0.2945, 0.7686], ["O", 0.9927, 0.6612, 0.9368], ["O", 0.9343, 0.217, 0.8099], ["Ta", 0.9762, 0.3561, 0.8302], ["O", 0.6031, 0.7734, 0.8997], ["O", 0.8441, 0.485, 0.4804], ["O", 0.719, 0.1565, 0.8181], ["O", 0.7648, 0.9158, 0.8373], ["O", 0.149, 0.0895, 0.7861], ["O", 0.6132, 0.4216, 0.5183], ["O", 0.3189, 0.9501, 0.933], ["O", 0.8345, 0.2238, 0.6448], ["Al", 0.4607, 0.3066, 0.6116], ["Al", 0.1989, 0.1626, 0.6338], ["Ta", 0.6166, 0.3447, 0.7386], ["Ta", 0.3906, 0.8463, 0.5424], ["O", 0.2455, 0.4554, 0.7264], ["O", 0.6496, 0.61, 0.4748], ["O", 0.7819, 0.6781, 0.8852], ["O", 0.1634, 0.4654, 0.9447], ["Ta", 0.6878, 0.7771, 0.8453], ["O", 0.6169, 0.1426, 0.9859], ["Al", 0.463, 0.3886, 0.903], ["Ta", 0.0941, 0.7163, 0.8106], ["Ta", 0.8457, 0.0657, 0.8232], ["O", 0.8324, 0.5841, 0.7221], ["O", 0.3909, 0.8649, 0.4797], ["Al", 0.0071, 0.0138, 0.5956], ["Al", 0.7737, 0.7644, 0.667], ["O", 0.9412, 0.1811, 0.9435], ["O", 0.8986, 0.3807, 0.9744], ["O", 0.5366, 0.5045, 0.9265], ["O", 0.1833, 0.1557, 0.8684], ["O", 0.8946, 0.6849, 0.645], ["O", 0.1345, 0.37, 0.8299], ["O", 0.3518, 0.8272, 0.6718], ["O", 0.1055, 0.128, 0.5907], ["O", 0.1889, 0.644, 0.8832], ["O", 0.2293, 0.2286, 0.5179], ["O", 0.3558, 0.9866, 0.8201], ["Al", 0.255, 0.0944, 0.8247], ["O", 0.9833, 0.6952, 0.8484], ["O", 0.5993, 0.604, 0.8532], ["O", 0.6589, 0.6818, 0.6842], ["O", 0.4198, 0.3662, 0.4799], ["O", 0.8554, 0.8778, 0.4799], ["Ta", 0.575, 0.5582, 0.6647], ["Al", 0.9292, 0.5704, 0.6809], ["O", 0.7532, 0.6797, 0.8012], ["Ta", 0.616, 0.1349, 0.9252], ["O", 0.5158, 0.7676, 0.5599], ["O", 0.4233, 0.8219, 0.7539], ["O", 0.0081, 0.0043, 0.5392], ["O", 0.6682, 0.0326, 0.6451], ["O", 0.3193, 0.3294, 0.8979], ["O", 0.5318, 0.2616, 0.7819], ["O", 0.5182, 0.2716, 0.9348], ["O", 0.405, 0.3869, 0.5687], ["O", 0.1215, 0.6494, 0.4731], ["O", 0.2608, 0.6735, 0.7331], ["O", 0.7386, 0.244, 0.9089], ["Ta", 0.4454, 0.8649, 0.9192], ["O", 0.1378, 0.251, 0.6731], ["Ta", 0.5003, 0.5093, 0.8237], ["Al", 0.9644, 0.7666, 0.602], ["Al", 0.9207, 0.7185, 0.8955], ["O", 0.3256, 0.2276, 0.8154], ["O", 0.9256, 0.071, 0.8723], ["Al", 0.0773, 0.1662, 0.9102], ["O", 0.9838, 0.269, 0.5257], ["O", 0.1706, 0.7108, 0.6459], ["O", 0.7071, 0.8141, 0.6198], ["O", 0.4368, 0.6002, 0.6946], ["O", 0.3946, 0.5142, 0.8716], ["O", 0.5518, 0.8254, 0.8207], ["Al", 0.2777, 0.5519, 0.7703], ["Ta", 0.7461, 0.5127, 0.5234], ["O", 0.1484, 0.5783, 0.7948], ["O", 0.2233, 0.8068, 0.8148], ["O", 0.2227, 0.0262, 0.651], ["O", 0.0589, 0.492, 0.5188], ["Ta", 0.0905, 0.1574, 0.5262], ["O", 0.3845, 0.7805, 0.8716], ["Ta", 0.2226, 0.8657, 0.6416], ["O", 0.2691, 0.737, 0.5202], ["O", 0.5447, 0.9865, 0.9279], ["Al", 0.1463, 0.6979, 0.6992], ["O", 0.013, 0.7861, 0.767], ["O", 0.009, 0.2963, 0.8887], ["Ta", 0.1347, 0.1693, 0.7377], ["O", 0.7342, 0.6578, 0.5467], ["O", 0.2515, 0.5438, 0.5649], ["Ta", 0.7872, 0.5398, 0.7741], ["O", 0.0466, 0.6874, 0.5677], ["O", 0.6519, 0.4382, 0.6889], ["Ta", 0.9774, 0.9113, 0.7298], ["Al", 0.4891, 0.3391, 0.5273], ["Al", 0.2464, 0.3437, 0.9451], ["O", 0.0631, 0.3145, 0.7426], ["O", 0.3521, 0.3835, 0.9801], ["Ta", 0.8459, 0.9644, 0.5313], ["Al", 0.6424, 0.7151, 0.5831], ["Al", 0.3233, 0.642, 0.8643], ["O", 0.7595, 0.0366, 0.9375], ["O", 0.4485, 0.9914, 0.5419], ["O", 0.5533, 0.14, 0.8715], ["O", 0.6818, 0.9838, 0.5542], ["O", 0.7559, 0.3773, 0.7639], ["O", 0.3131, 0.2532, 0.617], ["Ta", 0.9184, 0.9919, 0.9318], ["O", 0.6024, 0.5926, 0.6104], ["O", 0.591, 0.2626, 0.6268], ["Al", 0.2425, 0.2935, 0.8539], ["O", 0.4404, 0.7636, 0.9606], ["O", 0.8603, 0.0275, 0.5951], ["O", 0.2304, 0.455, 0.6529], ["Al", 0.3623, 0.454, 0.6901], ["O", 0.0828, 0.0236, 0.9337], ["Al", 0.5683, 0.078, 0.5351], ["Ta", 0.1042, 0.4033, 0.6948], ["Al", 0.1338, 0.6067, 0.9312], ["O", 0.0616, 0.5791, 0.7055], ["Ta", 0.6525, 0.6056, 0.9183], ["Ta", 0.148, 0.6272, 0.5324], ["Ta", 0.3911, 0.8358, 0.8095], ["Al", 0.9861, 0.3977, 0.5526], ["O", 0.1773, 0.6677, 0.9788], ["O", 0.9114, 0.9116, 0.9818], ["O", 0.5426, 0.3677, 0.8521], ["O", 0.906, 0.9934, 0.7748], ["O", 0.4524, 0.3638, 0.7217], ["O", 0.0499, 0.8859, 0.6173], ["Al", 0.5903, 0.2275, 0.8316], ["O", 0.5274, 0.2122, 0.5502], ["Ta", 0.8616, 0.3351, 0.9182]]}, "structure_after_r2scan": {"lattice_angstrom": [[11.81, 0.0, 0.0], [0.0, 11.81, 0.0], [0.0, 0.0, 32.544]], "sites_fractional": [["In", 0.9857, 0.981, 0.4444], ["In", 0.2869, 0.2768, 0.4591], ["In", 0.0135, 0.5188, 0.4559], ["In", 0.2636, 0.7543, 0.4548], ["In", 0.4841, 0.9856, 0.4469], ["In", 0.7266, 0.192, 0.4555], ["In", 0.5312, 0.5028, 0.4507], ["In", 0.7478, 0.7372, 0.4534], ["P", 0.1321, 0.376, 0.4148], ["P", 0.3703, 0.1308, 0.4089], ["P", 0.1334, 0.8681, 0.4076], ["P", 0.3827, 0.6193, 0.4113], ["P", 0.6422, 0.358, 0.4105], ["P", 0.8691, 0.1179, 0.4039], ["P", 0.6251, 0.8668, 0.4084], ["P", 0.8837, 0.6309, 0.4068], ["In", 0.0042, 0.2535, 0.3647], ["In", 0.2486, 0.003, 0.3627], ["In", 0.0032, 0.7519, 0.3611], ["In", 0.2499, 0.4997, 0.3645], ["In", 0.503, 0.2513, 0.3633], ["In", 0.7437, 0.9933, 0.3606], ["In", 0.4974, 0.7456, 0.3625], ["In", 0.7556, 0.4997, 0.3642], ["P", 0.125, 0.125, 0.3175], ["P", 0.375, 0.375, 0.3175], ["P", 0.125, 0.625, 0.3175], ["P", 0.375, 0.875, 0.3175], ["P", 0.625, 0.125, 0.3175], ["P", 0.875, 0.375, 0.3175], ["P", 0.625, 0.625, 0.3175], ["P", 0.875, 0.875, 0.3175], ["In", 0.0, 0.0, 0.2722], ["In", 0.25, 0.25, 0.2722], ["In", 0.0, 0.5, 0.2722], ["In", 0.25, 0.75, 0.2722], ["In", 0.5, 0.0, 0.2722], ["In", 0.75, 0.25, 0.2722], ["In", 0.5, 0.5, 0.2722], ["In", 0.75, 0.75, 0.2722], ["P", 0.125, 0.375, 0.2268], ["P", 0.375, 0.125, 0.2268], ["P", 0.125, 0.875, 0.2268], ["P", 0.375, 0.625, 0.2268], ["P", 0.625, 0.375, 0.2268], ["P", 0.875, 0.125, 0.2268], ["P", 0.625, 0.875, 0.2268], ["P", 0.875, 0.625, 0.2268], ["In", 0.0, 0.25, 0.1814], ["In", 0.25, 0.0, 0.1814], ["In", 0.0, 0.75, 0.1814], ["In", 0.25, 0.5, 0.1814], ["In", 0.5, 0.25, 0.1814], ["In", 0.75, 0.0, 0.1814], ["In", 0.5, 0.75, 0.1814], ["In", 0.75, 0.5, 0.1814], ["P", 0.125, 0.125, 0.1361], ["P", 0.375, 0.375, 0.1361], ["P", 0.125, 0.625, 0.1361], ["P", 0.375, 0.875, 0.1361], ["P", 0.625, 0.125, 0.1361], ["P", 0.875, 0.375, 0.1361], ["P", 0.625, 0.625, 0.1361], ["P", 0.875, 0.875, 0.1361], ["In", 0.0002, 0.0004, 0.089], ["In", 0.2483, 0.2484, 0.0892], ["In", 0.9944, 0.5042, 0.0913], ["In", 0.2452, 0.7612, 0.0883], ["In", 0.4852, 0.0102, 0.0878], ["In", 0.7449, 0.2562, 0.0899], ["In", 0.5035, 0.4961, 0.0927], ["In", 0.7512, 0.7516, 0.091], ["P", 0.1166, 0.3763, 0.0486], ["P", 0.3528, 0.1228, 0.0378], ["P", 0.1257, 0.8892, 0.0391], ["P", 0.3763, 0.6221, 0.0517], ["P", 0.6227, 0.3828, 0.0428], ["P", 0.8735, 0.131, 0.0471], ["P", 0.6239, 0.8813, 0.0483], ["P", 0.8761, 0.631, 0.0442], ["In", 0.9956, 0.2551, 1.0], ["In", 0.2035, 0.0233, 0.9789], ["In", 0.0015, 0.7527, 0.9971], ["In", 0.2373, 0.5148, 0.0077], ["In", 0.4761, 0.2706, 0.001], ["In", 0.7314, 0.0203, 0.0047], ["In", 0.5244, 0.725, 0.012], ["In", 0.7623, 0.4992, 0.9986], ["O", 0.593, 0.0915, 0.4813], ["O", 0.8979, 0.4832, 0.7963], ["O", 0.1243, 0.3751, 0.5882], ["O", 0.9487, 0.427, 0.6684], ["O", 0.8539, 0.8475, 0.5738], ["O", 0.8187, 0.1168, 0.5039], ["O", 0.834, 0.8568, 0.6969], ["Ta", 0.2721, 0.4208, 0.6028], ["O", 0.0885, 0.8428, 0.7014], ["O", 0.7488, 0.481, 0.9321], ["O", 0.0173, 0.0504, 0.7116], ["Al", 0.3633, 0.7376, 0.717], ["O", 0.647, 0.6453, 0.9752], ["O", 0.4091, 0.4643, 0.6434], ["O", 0.2907, 0.8662, 0.591], ["O", 0.1469, 0.2129, 0.956], ["O", 0.0896, 0.0999, 0.4726], ["O", 0.5818, 0.5036, 0.7774], ["Al", 0.7477, 0.9436, 0.6043], ["O", 0.8657, 0.4457, 0.5638], ["O", 0.9021, 0.8553, 0.9021], ["Ta", 0.6719, 0.1698, 0.6577], ["O", 0.6422, 0.2031, 0.7148], ["O", 0.3492, 0.4357, 0.7918], ["O", 0.3536, 0.6367, 0.8121], ["O", 0.2686, 0.2037, 0.736], ["O", 0.8359, 0.4042, 0.8661], ["Al", 0.3581, 0.2924, 0.7685], ["O", 0.9705, 0.6534, 0.9391], ["O", 0.9104, 0.2115, 0.8108], ["Ta", 0.9542, 0.3507, 0.8302], ["O", 0.5826, 0.7653, 0.9021], ["O", 0.8539, 0.49, 0.4829], ["O", 0.6938, 0.1496, 0.8175], ["O", 0.7426, 0.9099, 0.8388], ["O", 0.1282, 0.085, 0.7855], ["O", 0.6319, 0.407, 0.5231], ["O", 0.3003, 0.9461, 0.935], ["O", 0.7871, 0.247, 0.6402], ["Al", 0.441, 0.2435, 0.5957], ["Al", 0.1855, 0.1635, 0.6343], ["Ta", 0.5934, 0.3394, 0.737], ["Ta", 0.3892, 0.8475, 0.5443], ["O", 0.2221, 0.4549, 0.7302], ["O", 0.6515, 0.6063, 0.479], ["O", 0.7632, 0.6735, 0.8862], ["O", 0.1396, 0.4546, 0.9482], ["Ta", 0.6669, 0.7711, 0.8468], ["O", 0.6039, 0.1404, 0.9866], ["Al", 0.4428, 0.3815, 0.9039], ["Ta", 0.0704, 0.7135, 0.8099], ["Ta", 0.8219, 0.0603, 0.8227], ["O", 0.8123, 0.5828, 0.7216], ["O", 0.3881, 0.8705, 0.4821], ["Al", 0.0063, 0.0111, 0.5934], ["Al", 0.7518, 0.7586, 0.6675], ["O", 0.9224, 0.1769, 0.9438], ["O", 0.8816, 0.3747, 0.9756], ["O", 0.5216, 0.4931, 0.9282], ["O", 0.1615, 0.1523, 0.8688], ["O", 0.8792, 0.683, 0.6453], ["O", 0.1126, 0.3658, 0.8306], ["O", 0.3367, 0.8307, 0.6767], ["O", 0.1047, 0.1243, 0.5894], ["O", 0.1706, 0.633, 0.8883], ["O", 0.2435, 0.2175, 0.5177], ["O", 0.332, 0.9823, 0.824], ["Al", 0.2317, 0.0913, 0.8248], ["O", 0.9667, 0.6902, 0.8498], ["O", 0.5803, 0.5961, 0.8553], ["O", 0.6354, 0.6789, 0.6848], ["O", 0.4271, 0.3745, 0.4816], ["O", 0.8541, 0.8842, 0.4825], ["Ta", 0.5478, 0.5581, 0.6638], ["Al", 0.91, 0.5673, 0.6808], ["O", 0.7291, 0.6754, 0.802], ["Ta", 0.5967, 0.1283, 0.9258], ["O", 0.5138, 0.764, 0.5583], ["O", 0.4006, 0.8204, 0.7584], ["O", 0.0105, 0.0008, 0.5372], ["O", 0.6903, 0.0165, 0.6459], ["O", 0.2977, 0.324, 0.8988], ["O", 0.5088, 0.2582, 0.7815], ["O", 0.4958, 0.2624, 0.9354], ["O", 0.4097, 0.3764, 0.5698], ["O", 0.1224, 0.6537, 0.4769], ["O", 0.2378, 0.6741, 0.736], ["O", 0.7185, 0.239, 0.9105], ["Ta", 0.4257, 0.8592, 0.9214], ["O", 0.1196, 0.2456, 0.6737], ["Ta", 0.4796, 0.5036, 0.8248], ["Al", 0.9521, 0.7668, 0.6034], ["Al", 0.9027, 0.7107, 0.8967], ["O", 0.3038, 0.224, 0.8158], ["O", 0.9005, 0.0633, 0.8721], ["Al", 0.0581, 0.1625, 0.9109], ["O", 0.9999, 0.2716, 0.5259], ["O", 0.1632, 0.7107, 0.6477], ["O", 0.6892, 0.8069, 0.6204], ["O", 0.4188, 0.6023, 0.7009], ["O", 0.3773, 0.5086, 0.8739], ["O", 0.5284, 0.8214, 0.8247], ["Al", 0.2552, 0.5498, 0.773], ["Ta", 0.7582, 0.5071, 0.527], ["O", 0.1254, 0.574, 0.7971], ["O", 0.1985, 0.8017, 0.8179], ["O", 0.2075, 0.0269, 0.6531], ["O", 0.0725, 0.4917, 0.5213], ["Ta", 0.1007, 0.1551, 0.5256], ["O", 0.3609, 0.7733, 0.8747], ["Ta", 0.2136, 0.8662, 0.6433], ["O", 0.2673, 0.7411, 0.5229], ["O", 0.5255, 0.98, 0.931], ["Al", 0.1277, 0.6968, 0.7001], ["O", 0.9879, 0.7825, 0.7667], ["O", 0.9897, 0.2918, 0.889], ["Ta", 0.1166, 0.1637, 0.7362], ["O", 0.7397, 0.6506, 0.551], ["O", 0.2553, 0.5537, 0.5709], ["Ta", 0.764, 0.5372, 0.7732], ["O", 0.0356, 0.6896, 0.5685], ["O", 0.6212, 0.4353, 0.6878], ["Ta", 0.9549, 0.9077, 0.7291], ["Al", 0.4987, 0.345, 0.5275], ["Al", 0.2282, 0.3376, 0.9466], ["O", 0.0452, 0.3073, 0.7432], ["O", 0.3359, 0.3782, 0.9807], ["Ta", 0.8444, 0.9818, 0.5303], ["Al", 0.6359, 0.7078, 0.5833], ["Al", 0.3016, 0.6344, 0.8674], ["O", 0.741, 0.0302, 0.9378], ["O", 0.4493, 0.9929, 0.5454], ["O", 0.5337, 0.1332, 0.872], ["O", 0.6836, 0.9863, 0.5543], ["O", 0.7324, 0.3756, 0.7616], ["O", 0.3016, 0.2438, 0.6154], ["Ta", 0.9004, 0.9863, 0.9313], ["O", 0.5868, 0.5884, 0.61], ["O", 0.5391, 0.2191, 0.6322], ["Al", 0.2209, 0.29, 0.8543], ["O", 0.4197, 0.7625, 0.9641], ["O", 0.8632, 0.0449, 0.5922], ["O", 0.2111, 0.4468, 0.6575], ["Al", 0.3382, 0.4608, 0.6933], ["O", 0.0639, 0.0192, 0.9335], ["Al", 0.5705, 0.072, 0.5345], ["Ta", 0.0851, 0.4005, 0.6957], ["Al", 0.1109, 0.5961, 0.9349], ["O", 0.0429, 0.5775, 0.705], ["Ta", 0.6344, 0.5976, 0.919], ["Ta", 0.1473, 0.6305, 0.5365], ["Ta", 0.3675, 0.8317, 0.8136], ["Al", 0.004, 0.3958, 0.5556], ["O", 0.1556, 0.658, 0.9822], ["O", 0.895, 0.9097, 0.9827], ["O", 0.5198, 0.36, 0.8527], ["O", 0.8831, 0.9879, 0.775], ["O", 0.4275, 0.3635, 0.7217], ["O", 0.0439, 0.8843, 0.6174], ["Al", 0.5657, 0.2204, 0.8312], ["O", 0.518, 0.2062, 0.5496], ["Ta", 0.8427, 0.3285, 0.9192]]}, "definitions": "The barrier for holes is the channel's valence edge less the insulator's, and that for electrons is the insulator's conduction edge less the channel's. By our own rule, the glass's valence edge passes over one filled level for every 20 anions, which in oxides usually puts it 0.2 to 0.7 eV under the highest, and with nitrogen can put it further. Its conduction edge passes over up to as many empty levels that are spread over fewer than ten atoms.", "run_times": ["r²SCAN and HSE06 on the channel's crystal in our DFT code (8 atoms): 28 s on 16 vCPUs (AMD EPYC).", "melt, quench and vibrations of the glass with PET-MAD, 6 runs (108 atoms): 1,697 to 1,790 s each on 4 vCPUs (AMD EPYC).", "r²SCAN relaxation of the glass in our DFT code, 6 runs (108 atoms): 125 to 575 s each on 16 vCPUs (AMD EPYC).", "levels of the glass in our DFT code, once with HSE06 and twice with dielectric-dependent PBE0, 6 runs (108 atoms): 189 to 618 s each on 16 vCPUs (AMD EPYC, Intel Xeon).", "melt and quench of the insulator on the channel with PET-MAD, 10 runs (250 atoms): 1,145 to 1,664 s each on 16 vCPUs (AMD EPYC).", "r²SCAN relaxation of the stack in our DFT code, 10 runs (250 atoms): 210 to 561 s each on 16 vCPUs (AMD EPYC, Intel Xeon)."]}